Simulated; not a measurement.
{"formula": "MgMnV2O6", "space_group": "Cm", "property": "altermagnetism and spin splitting", "method": {"name": "r²SCAN+U (U = 1.7 eV on Mn and 1 eV on V)", "program": "dft", "known_error": "Its classing of a given order agreed with a second analysis for all 137 antiferromagnets in our tests, so it is as sure as the calculated order and structure."}, "notes": ["These values belong to the calculated collinear order, which may well not be the real one, and another order would have others.", "The remaining notes are on the crystal's structure and ground state.", "In our tests on oxides, the gap in r²SCAN with a U missed measured ones by 0.5 eV on average, and was about as often too wide as too narrow.", "r²SCAN+U can choose the wrong magnetic order, or give one to a crystal that really has none."], "caution": "The crystal's structure or ground state is in some doubt; see the notes after the results.", "structure": {"cell": {"a": 9.626, "b": 3.805, "c": 6.861, "beta": 88.57}, "sites": [["Mg", "2a", 0, 0, 0], ["Mn", "2a", 0.3959, 0, 0.297], ["V", "2a", 0.0609, 0, 0.5507], ["V", "2a", 0.3392, 0, 0.7582], ["O", "2a", 0.1671, 0, 0.832], ["O", "2a", 0.2351, 0, 0.4854], ["O", "2a", 0.4311, 0, 0.9991], ["O", "2a", 0.5095, 0, 0.5706], ["O", "2a", 0.893, 0, 0.7391], ["O", "2a", 0.9829, 0, 0.2965]], "relaxed_in": "r²SCAN+U (U = 1.7 eV on Mn and 1 eV on V)", "starting_structure": "a calculated one from the Materials Project"}, "values": {"is_altermagnet": false, "largest_spin_moment_within_a_sphere_μB": 3.95}, "ground_state": {"method": "r²SCAN+U", "program": "dft", "energy_above_hull_meV_per_atom": 82, "magnetic_order": "antiferromagnetic"}, "notes_on_the_results": {"notes": ["In the calculated order, spins are opposed in half of the Mn–V1 pairs at 3.05 Å and in none of the V1–V2 pairs at 3.07 Å. An element's sites are numbered as they come in the structure. The real crystal's pattern can be another.", "It isn't an altermagnet, since a translation takes one spin's atoms to the other's, which makes the two spins' bands the same at every k-point. None of the orders that were searched is one.", "The remaining notes are on the crystal's structure and ground state.", "Another structure of this formula, one from the Materials Project in space group Cm too but with its atoms arranged differently, lies 26 meV per atom below the crystal."]}}